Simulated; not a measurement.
{"formula": "Na2PuZr2Te6", "space_group": "C2/m", "property": "Bader charges", "method": {"name": "r²SCAN+rVV10, with Bader's analysis of the density", "program": "our DFT code", "known_error": "In our tests on over 100 crystals, our DFT code's and VASP's mean charges of an element differed by 0.01 e in the median, and by about 0.3 e at most, in perchlorates, where our DFT code's match a calculation with all the electrons."}, "notes": ["A Bader charge is not an oxidation state: in a salt it's usually smaller, and in an alloy it also counts how the atoms share the space.", "Our own script averages the atoms' charges, and gives any maximum of the density on a bond between two like atoms of a non-metal or metalloid to those atoms.", "Electrons between the atoms, as in an electride, count as an atom's unless the density has a maximum there.", "The values leave out spin–orbit coupling.", "The remaining notes are on the crystal's structure and ground state.", "A partly filled 5f shell has several states in r²SCAN, and a calculation can end in one that is up to 0.1 eV per atom above the lowest, with another gap and another ranking of the magnetic orders. In our tests, r²SCAN's volumes for metals with moments on plutonium ran from 6% too small to 10% too large.", "The ground state's moments on plutonium are the spins alone, without the orbital moments that spin–orbit coupling brings. The real moments on plutonium, and their order, may be quite different, and in many such metals they vanish.", "DFT can miss strong correlation in the 5f bands of plutonium, so the real states at the Fermi level may be quite different.", "r²SCAN+rVV10 can give a metal moments that are too large, or that the real one lacks, and can choose the wrong order."], "caution": "The crystal's structure or ground state is in some doubt; see the notes after the results.", "structure": {"cell": {"a": 7.242, "b": 12.792, "c": 7.853, "beta": 107.79}, "sites": [["Na", "4g", 0, 0.1573, 0], ["Pu", "2c", 0, 0, 0.5], ["Zr", "4h", 0, 0.332, 0.5], ["Te", "4i", 0.2818, 0, 0.2681], ["Te", "8j", 0.2515, 0.1757, 0.733]], "relaxed_in": "r²SCAN+rVV10", "starting_structure": "a calculated one from the Alexandria database"}, "values": {"mean_charges_e": {"Na": 0.85, "Pu": 1.49, "Zr": 1.78, "Te": -1.13}, "mean_basin_volumes_Å3": {"Na": 9.9, "Pu": 22.9, "Zr": 15.6, "Te": 45.2}}, "ground_state": {"method": "r²SCAN+rVV10", "program": "our DFT code", "energy_above_hull_meV_per_atom": 31, "magnetic_order": "antiferromagnetic", "kind_of_order_is_decided_in_this_method": false}, "notes_on_the_results": {"notes": ["The remaining notes are on the crystal's structure and ground state.", "The magnetic order is undecided, since the lowest states are too close to rank with confidence."]}, "run_times": {"this_property": ["Our DFT code, r²SCAN+rVV10 single point with Bader charges, with its SCF unconverged (22 atoms, 147 k-points, spin-polarised): 6.8 min on 16 vCPUs (AMD EPYC).", "Our DFT code, r²SCAN+rVV10 single point with Bader charges (22 atoms, 147 k-points, spin-polarised): 21 min on 32 vCPUs (Intel Xeon).", "Together these used 13 vCPU-hours."]}}